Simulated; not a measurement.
{"formula": "Y2MgZrO", "space_group": "P4/mmm", "property": "orbital make-up of the electronic states", "method": {"name": "r²SCAN, with Löwdin's projections of the states", "program": "our DFT code", "known_error": "In our tests on 61 crystals, our DFT code and VASP agreed within 0.05 eV on a centre and 1 point on a share nine times in ten, but another choice of orbitals often changes a share by 10 to 60% of itself, and typically moves a centre by 0.1 eV, or by 0.3 for an early metal's d and 0.7 for a metal's p."}, "notes": ["Our DFT code projects the states on free atoms' orbitals, made orthogonal by Löwdin's method, and our own script averages over energy, so counts and shares are approximate.", "A shell's centre is the mean energy of the middle 80% of its filled states, over all its element's atoms, and its marks are the means around their 10% and 90% points. Its count includes its share of the bonds, so a formally empty shell has one too.", "What a shell has below the lowest energy that is counted, as in the 2s bands of N, O and F, is left out, so its count can be short.", "Energies are from the Fermi level, and states are counted down to −12 eV. A shell may have gaps between its marks, so its centre is a mean and needn't be a level. Weight in a distant band can pull a mark far out, and the centre too.", "Densities of states are of both spins, and are converged to about 5%, except beside narrow peaks and in dips. Those at the Fermi level are averaged over about 0.1 eV, so beside a steep edge they take in its tail.", "The rest of the states lies in shells that aren't named, such as most elements' outer s, or in no orbital, as between the atoms. Most metals' empty p shells aren't projected on, so their neighbours' counts and shares take in part of that weight.", "The d shell of Y is wide enough to take in part of the neighbours' states, so its weight in the filled states and at the Fermi level can be too high."], "structure": {"cell": {"a": 4.81, "c": 4.533}, "sites": [["Y", "2e", 0, 0.5, 0.5], ["Mg", "1a", 0, 0, 0], ["Zr", "1c", 0.5, 0.5, 0], ["O", "1d", 0.5, 0.5, 0.5]], "relaxed_in": "r²SCAN", "starting_structure": "a calculated one from the Alexandria database"}, "values": {"filled_shells": {"Y 4d": {"electrons_per_atom": 2.2, "centre_eV": -1.51, "lower_mark_eV": -5.4, "upper_mark_eV": -0.3}, "Zr 4d": {"electrons_per_atom": 3.0, "centre_eV": -1.39, "lower_mark_eV": -5.5, "upper_mark_eV": -0.3}, "O 2p": {"electrons_per_atom": 4.9, "centre_eV": -6.53, "lower_mark_eV": -7.3, "upper_mark_eV": -5.8}}, "states_at_the_fermi_level_per_eV_per_atom": 0.6, "mean_states_per_eV_per_atom_in_ranges_from_the_fermi_level": {"−1.5 to 0 eV": 0.77, "−0.3 to 0 eV": 0.55, "0 to 0.3 eV": 0.71, "0 to 1.5 eV": 0.85}, "shares_at_the_fermi_level_percent": {"Y 4d": 47, "Zr 4d": 40, "O 2p": 2, "the rest": 11}, "states_at_the_fermi_level_per_eV_per_atom_of_its_element": {"Y 4d": 0.71, "Zr 4d": 1.18, "O 2p": 0.049}}, "ground_state": {"method": "r²SCAN", "program": "our DFT code", "energy_above_hull_meV_per_atom": 132, "magnetic_order": "none"}, "notes_on_the_results": {"notes": ["Within 1.5 eV of the Fermi level the density of states, per eV and atom and averaged over about 0.1 eV, is highest (1.29) at +0.95 eV. Within 1.5 eV of the Fermi level it is lowest (0.43) at +0.60 eV."]}, "run_times": {"this_property": ["Our DFT code, r²SCAN single point with density of states (5 atoms, 8×8×8 k-mesh, 2,940-point k-mesh for the density of states): 16 s on 4 vCPUs (AMD EPYC)."]}}